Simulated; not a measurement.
{"material": "MgRh on diamond(110)", "family": "contacts to diamond", "design": {"semiconductor": "diamond", "face": "(110)", "contact": "MgRh", "termination": null}, "name": "MgRh on diamond(110)", "semiconductor": "diamond", "semiconductor_face": "(110)", "contact": "MgRh", "contact_structure": "relaxed from COD 1539836", "contact_space_group": "Pm-3m", "spin": "none, so any magnetic order is left out", "terminating_element": null, "segregated_element": null, "method": "Periodic cells of alternating semiconductor and contact, each with two interfaces and its own orientation of the contact, which takes the strain. The learned potential PET-MAD chose each cell's endings and arrangement. Our DFT code then relaxed all but the semiconductor's middle in r²SCAN (PAW, 480 eV). A barrier joins r²SCAN's Fermi level to the bulk's HSE06 band edges through the electrostatic potential in that middle, with spin–orbit coupling in the valence edge. It and the interface energy are means of the cell's two interfaces. The interface energy is against the bulk semiconductor and the strained contact, whose strain energy is the learned potential's, at the chemical potentials given, which are in the middle of any range that is left free, and against the pure element for any added atoms. That with no reservoir has each cell at the potentials that favour it least, of those that the two crystals allow. A relaxation has settled once its forces are under 0.12 eV/Å and the next step promises under 0.03 eV, or once they are under 0.35 eV/Å and two steps have gained under 0.03 eV.", "check_against_measurements": {"summary": "This method failed its comparison with measurements on such contacts. Against published hole barriers of 38 contacts on bare or terminated diamond, it was 0.62 eV off (root mean square), and 0.31 eV too high on average. The difference between two contacts or terminations was 0.66 eV off, which ties with the 0.67 eV of predicting none. Compounds and interface energies are unchecked. That comparison came before terminated faces were made to keep their order, and a rerun of most of those cases was no better. The calculated gap is 5.30 eV, against a measured 5.47 (as quoted by Baumann and Nemanich, Journal of Applied Physics 83, 2072, 1998). So these values are this method's, and aren't known to be a real contact's.", "properties": {}}, "notes": ["with one cell, the barrier is that of the arrangement found, and another search could give a different one", "every interface is clean and at 0 K; the search lets the outer 3 to 4 Å of each crystal mix, which for a reactive metal can take up most or all of the contact, as that may be only 11 Å thick", "the search is short and can miss the lowest arrangement, and the barriers have no image lowering or band bending", "the k-mesh is shifted to leave out the zone's centre, so states at a band's very edge aren't sampled; a negative barrier means that the Fermi level lies in the band, and its size is rough", "VASP supplied the band edges' small steps from the k-mesh to the true extrema, and the spin–orbit shift"], "electron_barrier_eV": 4.0, "hole_barrier_eV": 1.3, "hse06_band_gap_eV": 5.3, "interface_energy_J_per_m2": 3.7, "interface_energy_with_no_reservoir_J_per_m2": 3.7, "values_are": "means over the cells", "cells_without_a_result": 0, "barrier_standard_error_eV": 0.14, "barrier_standard_error_is": "from the 0.14 eV by which such a contact's cells usually scatter", "chemical_potentials_against_the_elements_eV": {"C": 0.0, "Mg": -0.47, "Rh": -0.47}, "cells": [{"contact_face": "(110)", "contact_strains_percent": [-0.2, -0.2], "area_angstrom2": 26.9, "formula": "C72Mg14Rh14", "electron_barrier_eV": 4.0, "hole_barrier_eV": 1.3, "interface_energy_J_per_m2": 3.7, "k_mesh": [6, 4, 1], "largest_force_eV_per_angstrom": 0.236, "relaxation_settled": true, "thickest_mixed_layer_angstrom": 0.0, "contact_atoms": 28, "contact_atoms_over_3.6_angstrom_from_the_semiconductors": 20, "structure_from_the_learned_potential": {"lattice_angstrom": [[2.518, 3.561, 0.0], [-5.035, 3.561, 0.0], [-1.238, -0.015, 30.757]], "species": ["Mg", "Rh", "Mg", "Rh", "Mg", "Mg", "Rh", "Rh", "C", "C", "C", "C", "C", "C", "C", "C", "C", "C", "C", "C", "C", "C", "C", "C", "C", "C", "C", "C", "C", "C", "C", "C", "C", "C", "C", "C", "C", "C", "C", "C", "C", "C", "C", "C", "C", "C", "C", "C", "C", "C", "C", "C", "C", "C", "C", "C", "C", "C", "C", "C", "C", "C", "C", "C", "C", "C", "C", "C", "C", "C", "C", "C", "C", "C", "C", "C", "C", "C", "C", "C", "Rh", "Rh", "Mg", "Mg", "Rh", "Mg", "Rh", "Mg", "Mg", "Mg", "Rh", "Rh", "Mg", "Mg", "Rh", "Rh", "Mg", "Mg", "Rh", "Rh"], "cartesian_positions_angstrom": [[0.03, 1.333, -11.003], [0.015, 4.02, -11.005], [-2.528, 3.13, -11.002], [-2.505, 5.795, -10.99], [-1.284, 4.844, -8.913], [1.25, 3.134, -8.872], [-1.164, 2.254, -8.754], [-3.916, 3.983, -8.57], [1.258, 1.796, -6.94], [-2.481, 6.224, -6.91], [-0.031, 2.601, -6.876], [-2.537, 2.624, -6.86], [-1.26, 5.4, -6.842], [-1.276, 1.84, -6.799], [-0.011, 3.577, -5.679], [-0.002, 0.022, -5.671], [-2.529, 3.606, -5.665], [-3.779, 4.464, -5.664], [-1.268, 4.441, -5.664], [1.246, 4.418, -5.667], [-0.009, 2.667, -4.406], [-2.518, 2.668, -4.405], [1.256, 1.787, -4.404], [-2.517, 6.234, -4.405], [-1.264, 1.775, -4.396], [-1.258, 5.342, -4.393], [-2.518, 3.561, -3.147], [-1.259, 4.451, -3.147], [-2.518, 7.121, -3.147], [-3.777, 4.451, -3.147], [0.0, 3.561, -3.147], [-1.259, 0.89, -3.147], [-1.259, 5.341, -1.888], [-2.518, 2.67, -1.888], [-3.777, 5.341, -1.888], [-2.518, 6.231, -1.888], [-1.259, 1.78, -1.888], [0.0, 2.67, -1.888], [-2.518, 3.561, -0.629], [-1.259, 4.451, -0.629], [-2.518, 7.121, -0.629], [-3.777, 4.451, -0.629], [0.0, 3.561, -0.629], [1.259, 4.451, -0.629], [-1.259, 5.341, 0.629], [-2.518, 2.67, 0.629], [-3.777, 5.341, 0.629], [-2.518, 6.231, 0.629], [-1.259, 1.78, 0.629], [0.0, 2.67, 0.629], [-2.518, 3.561, 1.888], [-1.259, 4.451, 1.888], [-2.518, 7.121, 1.888], [-3.777, 4.451, 1.888], [0.0, 3.561, 1.888], [1.259, 4.451, 1.888], [-1.259, 5.341, 3.147], [-2.518, 2.67, 3.147], [-3.777, 5.341, 3.147], [-2.518, 6.231, 3.147], [-1.259, 1.78, 3.147], [0.0, 2.67, 3.147], [-0.002, 3.556, 4.401], [-2.519, 3.558, 4.407], [2.51, 3.552, 4.404], [1.256, 4.448, 4.399], [-1.261, 4.452, 4.403], [-3.784, 4.442, 4.408], [-2.516, 2.672, 5.668], [0.003, 2.652, 5.67], [-2.528, 6.189, 5.67], [-1.26, 5.352, 5.679], [-1.26, 1.815, 5.671], [1.254, 1.782, 5.69], [-0.014, 0.041, 6.813], [0.001, 3.602, 6.855], [1.241, 4.384, 6.861], [-3.808, 4.371, 6.89], [-1.217, 4.428, 6.915], [-2.519, 3.566, 6.946], [-2.641, 2.18, 8.575], [0.119, 0.443, 8.773], [-2.507, 4.892, 8.89], [-0.003, 3.034, 8.92], [-1.224, 3.993, 10.999], [-1.249, 1.33, 11.011], [1.294, 2.222, 11.015], [-3.725, 3.092, 11.016], [0.028, 3.1, 13.204], [-2.489, 4.881, 13.204], [0.033, 0.435, 13.198], [-2.49, 2.203, 13.198], [-1.23, 1.321, 15.384], [-3.748, 3.102, 15.383], [1.289, 2.21, 15.386], [-1.229, 3.991, 15.382], [0.029, 3.103, 17.563], [-2.49, 4.883, 17.564], [0.027, 0.426, 17.57], [-2.484, 2.217, 17.571]]}, "structure_relaxed_in_r2scan": {"lattice_angstrom": [[2.518, 3.561, 0.0], [-5.035, 3.561, 0.0], [-1.228, -0.009, 30.762]], "species": ["Mg", "Rh", "Mg", "Rh", "Mg", "Mg", "Rh", "Rh", "C", "C", "C", "C", "C", "C", "C", "C", "C", "C", "C", "C", "C", "C", "C", "C", "C", "C", "C", "C", "C", "C", "C", "C", "C", "C", "C", "C", "C", "C", "C", "C", "C", "C", "C", "C", "C", "C", "C", "C", "C", "C", "C", "C", "C", "C", "C", "C", "C", "C", "C", "C", "C", "C", "C", "C", "C", "C", "C", "C", "C", "C", "C", "C", "C", "C", "C", "C", "C", "C", "C", "C", "Rh", "Rh", "Mg", "Mg", "Rh", "Mg", "Rh", "Mg", "Mg", "Mg", "Rh", "Rh", "Mg", "Mg", "Rh", "Rh", "Mg", "Mg", "Rh", "Rh"], "cartesian_positions_angstrom": [[0.005, 1.298, -10.994], [0.007, 3.99, -11.024], [-2.563, 3.099, -10.978], [-2.557, 5.766, -11.003], [-1.32, 4.809, -8.934], [1.217, 3.122, -8.873], [-1.177, 2.203, -8.746], [-3.963, 3.964, -8.542], [1.256, 1.785, -6.918], [-2.477, 6.221, -6.903], [-0.029, 2.59, -6.874], [-2.52, 2.628, -6.842], [-1.246, 5.432, -6.787], [-1.278, 1.825, -6.791], [-0.004, 3.564, -5.692], [0.003, 0.014, -5.666], [-2.516, 3.603, -5.675], [-3.772, 4.462, -5.662], [-1.256, 4.436, -5.676], [1.251, 4.409, -5.677], [-0.002, 2.664, -4.415], [-2.515, 2.672, -4.413], [1.261, 1.787, -4.405], [-2.51, 6.229, -4.408], [-1.259, 1.774, -4.407], [-1.252, 5.347, -4.402], [-2.518, 3.561, -3.147], [-1.259, 4.451, -3.147], [-2.518, 7.121, -3.147], [-3.777, 4.451, -3.147], [0.0, 3.561, -3.147], [-1.259, 0.89, -3.147], [-1.259, 5.341, -1.888], [-2.518, 2.67, -1.888], [-3.777, 5.341, -1.888], [-2.518, 6.231, -1.888], [-1.259, 1.78, -1.888], [0.0, 2.67, -1.888], [-2.518, 3.561, -0.629], [-1.259, 4.451, -0.629], [-2.518, 7.121, -0.629], [-3.777, 4.451, -0.629], [0.0, 3.561, -0.629], [1.259, 4.451, -0.629], [-1.259, 5.341, 0.629], [-2.518, 2.67, 0.629], [-3.777, 5.341, 0.629], [-2.518, 6.231, 0.629], [-1.259, 1.78, 0.629], [0.0, 2.67, 0.629], [-2.518, 3.561, 1.888], [-1.259, 4.451, 1.888], [-2.518, 7.121, 1.888], [-3.777, 4.451, 1.888], [0.0, 3.561, 1.888], [1.259, 4.451, 1.888], [-1.259, 5.341, 3.147], [-2.518, 2.67, 3.147], [-3.777, 5.341, 3.147], [-2.518, 6.231, 3.147], [-1.259, 1.78, 3.147], [0.0, 2.67, 3.147], [0.003, 3.566, 4.402], [-2.516, 3.569, 4.404], [2.513, 3.557, 4.406], [1.258, 4.452, 4.413], [-1.253, 4.452, 4.408], [-3.78, 4.442, 4.413], [-2.513, 2.68, 5.658], [0.005, 2.652, 5.675], [-2.525, 6.191, 5.676], [-1.255, 5.357, 5.666], [-1.257, 1.822, 5.674], [1.256, 1.781, 5.69], [-0.019, 0.045, 6.794], [0.014, 3.652, 6.786], [1.256, 4.41, 6.84], [-3.802, 4.366, 6.874], [-1.217, 4.437, 6.896], [-2.518, 3.559, 6.915], [-2.684, 2.161, 8.53], [0.102, 0.397, 8.754], [-2.541, 4.878, 8.876], [-0.035, 3.002, 8.93], [-1.271, 3.966, 11.002], [-1.28, 1.3, 10.978], [1.291, 2.192, 11.025], [-3.746, 3.058, 10.996], [-0.0, 3.07, 13.192], [-2.516, 4.85, 13.21], [0.005, 0.413, 13.181], [-2.522, 2.166, 13.198], [-1.256, 1.293, 15.382], [-3.774, 3.074, 15.381], [1.261, 2.182, 15.382], [-1.257, 3.963, 15.381], [0.004, 3.074, 17.552], [-2.515, 4.854, 17.572], [-0.002, 0.389, 17.566], [-2.51, 2.197, 17.582]]}}], "run_times": ["structure search with the learned potential PET-MAD (100 atoms): 716 s on 16 vCPUs (AMD EPYC).", "r²SCAN relaxation in our DFT code (100 atoms): 106 s on 16 vCPUs (AMD EPYC).", "r²SCAN single point in our DFT code (100 atoms): 88 s on 16 vCPUs (AMD EPYC)."]}